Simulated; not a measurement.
{"formula": "LaP5O14", "space_group": "Pmna", "property": "relaxed structure and formation energy", "method": {"name": "r²SCAN", "program": "dft", "known_error": "On oxides and halides in our tests, it missed measured formation enthalpies by 0.07 eV per atom and volumes by 1% on average. Its competing phases and elements may have used any of our builds. Put on one zero, their energies agreed within 0.13 meV per atom in nine of ten, but about one magnetic run in fifty ended in another state."}, "notes": ["A learned potential took the relaxation's first steps, and DFT finished it. No distortion of lower symmetry was looked for, except any that an order of spins or orbitals brings, so the crystal may be unstable against one.", "The hull is built from a list of measured and predicted phases of these elements, in the same method. Most of those were relaxed by a learned potential and then loosely by DFT, which in a few left the potential's cell as it was.", "A label such as P1 counts that element's sites, in the structure's order.", "The formation energy is relative to double hcp La, black P (measured enthalpies usually start from red P or else from white P, which lies higher) and O₂ molecules.", "The gap in r²SCAN is typically 20 to 30% too narrow, by our tests."], "values": {"formation_energy_eV_per_atom": -2.545, "energy_above_hull_meV_per_atom": 0, "cohesive_energy_eV_per_atom": 5.58, "band_gap_eV": 6.02, "gap_is_direct": true, "least_direct_gap_eV": 6.02, "density_g_per_cm3": 3.21, "volume_Å3_per_atom": 13.41, "magnetic_order": "none", "dimensions_of_bonding": 3, "is_polar": false, "nearest_neighbours_Å": {"P–O": 1.46, "La–O": 2.46}, "neighbours": {"La": "8 O (4 at 2.46, 2 at 2.55 and 2 at 2.56 Å) [LaO₈ square antiprism]", "P1, P2, P3 and P4": "4 O at 1.46 to 1.63 Å", "O1, O2, O4, O5 and O6": "1 P at 1.46 to 1.48 Å and 1 La at 2.46 to 2.56 Å", "O3, O7 and O8": "2 P at 1.56 to 1.63 Å (132 to 141° apart)"}, "lowest_mixture_of_other_formulas": [{"formula": "LaP3O9", "space_group": "C222_1", "share_of_atoms": 0.65, "formation_energy_eV_per_atom": -2.729, "structure_is_from": "the Materials Project"}, {"formula": "P2O5", "space_group": "Pnma", "share_of_atoms": 0.35, "formation_energy_eV_per_atom": -2.118, "structure_is_from": "the Materials Project"}], "energy_above_that_mixture_meV_per_atom": -30}, "structure": {"cell": {"a": 13.205, "b": 8.855, "c": 9.172}, "sites": [["La", "4h", 0, 0.2231, 0.1893], ["P", "4e", 0.2066, 0, 0], ["P", "4f", 0.177, 0.5, 0], ["P", "4h", 0, 0.1871, 0.7516], ["P", "8i", 0.1635, 0.2645, 0.5507], ["O", "4h", 0, 0.0349, 0.6848], ["O", "4h", 0, 0.2105, 0.9108], ["O", "8i", 0.0935, 0.2861, 0.687], ["O", "8i", 0.1131, 0.2755, 0.4088], ["O", "8i", 0.1226, 0.4188, 0.1166], ["O", "8i", 0.1533, 0.0862, 0.1143], ["O", "8i", 0.2157, 0.1097, 0.5852], ["O", "8i", 0.2449, 0.3879, 0.5829]], "relaxed_in": "r²SCAN", "before_relaxation": {"source": "a calculated one from the Materials Project", "space_group": "Pmna", "cell": {"a": 13.268, "b": 8.943, "c": 9.277}, "sites": [["La", "4h", 0, 0.2228, 0.1877], ["P", "4e", 0.2061, 0, 0], ["P", "4f", 0.1771, 0.5, 0], ["P", "4h", 0, 0.1869, 0.7519], ["P", "8i", 0.1627, 0.2645, 0.549], ["O", "4h", 0, 0.0341, 0.6868], ["O", "4h", 0, 0.2127, 0.91], ["O", "8i", 0.0936, 0.2857, 0.6862], ["O", "8i", 0.1117, 0.2759, 0.4081], ["O", "8i", 0.123, 0.4186, 0.1165], ["O", "8i", 0.1526, 0.085, 0.1147], ["O", "8i", 0.2155, 0.11, 0.5835], ["O", "8i", 0.2443, 0.3878, 0.582]]}}, "notes_on_the_results": {"notes": ["Through its 8 O, La shares corners with 8 P. Through their 4 O, P1 to P3 each share corners with 2 La and 2 P (P–O–P 132 to 141°). Through its 4 O, P4 shares corners with 1 La and 3 P (P–O–P 132 to 141°).", "Another structure of this formula, one from the Materials Project in space group P2_1/c, is level with the crystal, and has nearly the same volume.", "The relaxed crystal is itself among the listed phases, one from the Materials Project, and the Materials Project or the COD lists a sample in its space group.", "No moments survive from a start with parallel spins.", "The band gap is direct, at Γ. The conduction bands are as low at the zone-boundary point k = (0, 0.5, 0.5), to within 0.01 eV. Here k is in the reciprocal axes of the conventional cell."]}, "run_times": {"relaxation_and_ground_state": ["The learned potential PET-MAD, first guess at the structure, which DFT may not use (80 atoms): 20 s on 4 vCPUs (Intel Xeon).", "r²SCAN single point, 2 runs (80 atoms): 20 s (8 k-points, spin-polarised) and 22 s (36 k-points) on 16 vCPUs (AMD EPYC).", "r²SCAN relaxation (80 atoms, 8 k-points, 6 steps): 24 s on 16 vCPUs (AMD EPYC).", "r²SCAN single point with band energies, 2 runs (80 atoms, 8 k-points): 24 s (bands at 15 k-points) and 51 s (bands at 48 k-points) on 16 vCPUs.", "Together these used 39 vCPU-minutes."]}}